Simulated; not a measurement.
{"formula": "LiYbW2O8", "space_group": "P2/c", "property": "relaxed structure and ground state", "method": {"name": "r²SCAN+D3", "program": "dft", "in_general": "The crystal is relaxed with density functional theory in a plane-wave PAW code, using r²SCAN+D3, with spin. That is r²SCAN, a meta-GGA functional, with the D3(BJ) correction for dispersion forces. DFT starts from a learned potential's guess (PET-MAD or PET-OMat) where that lies near the starting structure, and from the starting structure too where the guess goes far. A few collinear magnetic orders are tried wherever a moment survives, and the relaxation keeps the starting symmetry unless such an order lowers it. All this is at 0 K, for perfectly ordered crystals, without zero-point energy, spin–orbit coupling or a Hubbard U. D3 adds an attraction between pairs of atoms, whose strength goes by their elements and their numbers of neighbours. It is used with Becke–Johnson damping and without its three-body term. D4 has one, but its pair terms differ too, since they depend on charges and have other fitted numbers. In the binding between layers, chains or molecules, that difference outweighed the triples in about half of 38 crystals that we compared. For some elements the pairs' strength can change abruptly with the number of neighbours, which put steps of up to 75 meV per atom in the energies of their measured crystals as we scaled the cells. Such steps turned up with Cr, Mn, Fe, Co, Ni, Ge, Mo, Tc, Ru, Pd, In, Sn, W, Re, Tl and Pb, though seldom with some of them.", "caveats": ["r²SCAN binds trivalent Yb too weakly, by about 0.6 eV for each Yb atom beyond its usual error, and divalent YbCl₂ by 0.4, in our tests against measurement. It also puts Yb's filled 4f levels too high, which narrows the gap of a compound of divalent Yb or closes it."]}, "notes": ["r²SCAN binds trivalent Yb too weakly, by about 0.6 eV for each Yb atom beyond its usual error, and divalent YbCl₂ by 0.4, in our tests against measurement. It also puts Yb's filled 4f levels too high, which narrows the gap of a compound of divalent Yb or closes it.", "The dispersion term of r²SCAN+D3 can change abruptly with an atom's number of neighbours. As we scaled measured crystals' cells, this put steps of up to 8 meV per atom in the energies of some with W. We didn't check this crystal or its elements' references for such a step. One could make its cell and energy wrong."], "caution": "Some of these results are doubtful; see the notes after them.", "values": {"volume_Å3_per_atom": 11.78, "density_g_per_cm3": 7.93, "formation_energy_eV_per_atom": -2.668, "band_gap_eV": 0.92, "least_direct_gap_eV": 0.92, "magnetic_order": "ferromagnetic", "net_spin_moment_μB_per_formula_unit": 1.0, "largest_atomic_spin_moment_μB": 0.94}, "structure": {"cell": {"a": 4.954, "b": 5.816, "c": 10.795, "beta": 114.58}, "sites": [["Li", "2e", 0, 0.2256, 0.25], ["Yb", "2f", 0.5, 0.8137, 0.25], ["W", "4g", 0.2655, 0.3187, 0.0158], ["O", "4g", 0.1539, 0.3933, 0.5976], ["O", "4g", 0.2256, 0.1247, 0.1342], ["O", "4g", 0.2822, 0.1314, 0.8877], ["O", "4g", 0.3467, 0.4082, 0.3873]], "relaxed_in": "r²SCAN+D3", "starting_structure": "a calculated one from the Materials Project", "before_relaxation": {"space_group": "P2/c", "cell": {"a": 5.073, "b": 6.027, "c": 11.146, "beta": 114.66}, "sites": [["Li", "2e", 0, 0.2273, 0.25], ["Yb", "2f", 0.5, 0.8395, 0.25], ["W", "4g", 0.2564, 0.3289, 0.0113], ["O", "4g", 0.1605, 0.3855, 0.5946], ["O", "4g", 0.2283, 0.1484, 0.1357], ["O", "4g", 0.2799, 0.1316, 0.8921], ["O", "4g", 0.3359, 0.4095, 0.3931]]}}, "notes_on_the_results": {"notes": ["Relaxed LiYbW₂O₈: space group P2/c, 24 atoms in the primitive cell, 11.78 Å³ per atom, 7.93 g/cm³", "Neighbours: Li has 6 O (2 at 2.04, 2 at 2.08 and 2 at 2.60 Å) [LiO₆ octahedron, uneven bonds, angles 74 to 117°; 2 more O at 3.04 Å]. Yb has 6 O (2 at 2.18, 2 at 2.19 and 2 at 2.30 Å) [YbO₆ octahedron, angles 76 to 113°; 2 more O at 3.05 Å]. W has 6 O at 1.78 to 2.25 Å [WO₆ octahedron, uneven bonds, angles 72 to 104°]. O1 has 2 W at 1.97 and 2.07 Å and 1 Yb at 2.18 Å. O2 has 1 W at 1.78 Å, 1 Li at 2.08 Å and 1 Yb at 2.30 Å. O3 has 1 W at 1.79 Å, 1 Yb at 2.19 Å and 1 Li at 2.60 Å. O4 has 2 W at 1.84 and 2.25 Å and 1 Li at 2.04 Å. The shortest W–W distance is 3.26 Å, Li–W 3.34 Å, Li–Yb 3.45 Å and Yb–W 3.60 Å.", "DFT ends in this structure both from the starting structure and from a learned potential's guess.", "Formation energy: −2.668 eV per atom, from bcc Li (space group Im-3m), fcc Yb (space group Fm-3m), bcc W (space group Im-3m) and O₂ molecules.", "Magnetism: undecided, since no other order was obtained on this structure. The results here are for the one that reached it, which is ferromagnetic, with a net moment of 1.00 μB per formula unit (μ₀M = 0.082 T). The moments within atomic spheres, whose radii are about 0.4 of each atom's shortest bond and so grow with it, are Yb 0.94 μB.", "This is the lowest state found from 13 collinear starts. On the structure to which parallel spins first relaxed, rougher runs with fewer k-points give the states these energies in meV per Yb, by the share of Yb–Yb pairs that are opposed: none at 4.95 Å, half at 5.79 Å and all at 5.85 Å, −12.9; none at 4.95 Å, half at 5.79 Å and none at 5.85 Å, −12.9; all at 4.95 Å, half at 5.79 Å and all at 5.85 Å, −12.9; all at 4.95 Å, half at 5.79 Å and none at 5.85 Å, −12.8; parallel, 0. With each relaxed and with the full k-points, the lowest of them no longer lies lower. The gap depends on the order: in r²SCAN+D3 and on the same k-points, the other state, with opposed spins and no net moment, has a gap that is 0.06 eV wider. The list leaves out further states, from −0.2 up.", "Parallel spins gain 11.7 meV per Yb by a distortion that changes the crystal's symmetry, to which an opposed start led. Much of that gain may come from another filling of the f orbitals, and not from the atoms' moves. No other order was obtained there, so none is compared with it.", "That distortion strains the crystal by up to 0.7% and shifts atoms by up to 0.03 Å, which is averaged out in the structure above.", "Band gap (r²SCAN+D3): 0.92 eV, direct, at the zone-boundary point k = (0.5, 0, −0.5). Both edges belong to the minority spin. Here k is in the reciprocal axes of the conventional cell."]}, "run_times": {"this_calculation": ["The learned potential PET-MAD, first guess at the structure, which DFT may not use (24 atoms): 14 s on 4 vCPUs (Intel Xeon).", "r²SCAN+D3 single point, 21 runs (spin-polarised): from 11 s (24 atoms, 48 k-points, light settings) to 3.5 min (48 atoms, 96 k-points) on 16 vCPUs, summing to 20 min.", "r²SCAN+D3 single point (24 atoms, 48 k-points, light settings): 16 s on 4 vCPUs (AMD EPYC).", "r²SCAN+D3 relaxation, 6 runs (spin-polarised): from 1.7 min (24 atoms, 36 k-points, 8 steps) to 7.9 min (48 atoms, 40 k-points, 9 steps) on 16 vCPUs, summing to 28 min.", "r²SCAN+D3 relaxation, 2 runs (48 atoms, 36 k-points, spin-polarised): 18 min (9 steps) and 34 min (17 steps) on 32 vCPUs (AMD EPYC).", "r²SCAN+D3 relaxation, with its SCF unconverged, 2 runs (48 atoms, 36 k-points, spin-polarised): 3.7 to 3.9 min each on 16 vCPUs (AMD EPYC).", "r²SCAN+D3 single point with band energies, 2 runs (24 atoms, 144 k-points, spin-polarised): 1.7 min (bands at 7 k-points) and 1.9 min (bands at 197 k-points) on 16 vCPUs (AMD EPYC).", "s-dftd3, D3 dispersion energies at several volumes (24 atoms): 1 s on 4 vCPUs (Intel Xeon).", "Together these used 44 vCPU-hours."]}}